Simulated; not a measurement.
{"formula": "Rb4P2O7", "space_group": "P6_3/mmc", "property": "relaxed structure and formation energy", "method": {"name": "r²SCAN", "program": "dft", "known_error": "On oxides and halides in our tests, it missed measured formation enthalpies by 0.07 eV per atom and volumes by 1% on average. Its competing phases and elements may have used any of our builds. Put on one zero, their energies agreed within 0.13 meV per atom in nine of ten, but about one magnetic run in fifty ended in another state."}, "notes": ["A learned potential took the relaxation's first steps, and DFT finished it. No distortion of lower symmetry was looked for, except any that an order of spins or orbitals brings, so the crystal may be unstable against one.", "The hull is built from a list of measured and predicted phases of these elements, in the same method. Most of those were relaxed by a learned potential and then loosely by DFT, which in a few left the potential's cell as it was.", "A label such as Rb1 counts that element's sites, in the structure's order.", "The formation energy is relative to bcc Rb, black P (measured enthalpies usually start from red P or else from white P, which lies higher) and O₂ molecules.", "The gap in r²SCAN is typically 20 to 30% too narrow, by our tests."], "caution": "Some of these results are doubtful; see the notes after them.", "values": {"formation_energy_eV_per_atom": -2.411, "energy_above_hull_meV_per_atom": 0, "cohesive_energy_eV_per_atom": 4.69, "band_gap_eV": 4.37, "gap_is_direct": true, "least_direct_gap_eV": 4.37, "density_g_per_cm3": 3.42, "volume_Å3_per_atom": 19.24, "magnetic_order": "none", "dimensions_of_bonding": 3, "is_polar": false, "nearest_neighbours_Å": {"P–O": 1.52, "Rb–O": 2.74}, "neighbours": {"Rb1": "6 O at 2.74 Å [RbO₆ octahedron, angles 83 to 97°]", "Rb2": "6 O at 2.92 Å [RbO₆ trigonal prism; 3 more O at 3.55 Å]", "Rb3": "9 O (6 at 3.14 and 3 at 3.35 Å) and 1 P at 3.44 Å [3 more P at 3.68 Å]", "P": "4 O (3 at 1.52 and 1 at 1.61 Å) and 1 Rb at 3.44 Å", "O1": "2 P at 1.61 Å (180° apart)", "O2": "1 P at 1.52 Å and 5 Rb at 2.74 to 3.35 Å"}, "shortest_distances_of_other_pairs_Å": {"Rb–Rb": 3.76}, "lowest_mixture_of_other_formulas": [{"formula": "Rb5P3O10", "space_group": "C2/c", "share_of_atoms": 0.692, "formation_energy_eV_per_atom": -2.433, "structure_is_by_analogy": true}, {"formula": "Rb3PO4", "space_group": "Pnma", "share_of_atoms": 0.308, "formation_energy_eV_per_atom": -2.357, "structure_is_from": "the Materials Project"}], "energy_above_that_mixture_meV_per_atom": -1}, "structure": {"cell": {"a": 6.154, "c": 15.254}, "sites": [["Rb", "2a", 0, 0, 0], ["Rb", "2b", 0, 0, 0.25], ["Rb", "4f", "1/3", "2/3", 0.5812], ["P", "4f", "1/3", "2/3", 0.1443], ["O", "2c", "1/3", "2/3", 0.25], ["O", "12k", 0.1963, 0.3926, 0.1162]], "relaxed_in": "r²SCAN", "before_relaxation": {"source": "a guess, made by putting other elements into another crystal's structure, and relaxing or resizing it with learned potentials", "space_group": "P6_3/mmc", "cell": {"a": 6.134, "c": 15.275}, "sites": [["Rb", "2a", 0, 0, 0], ["Rb", "2b", 0, 0, 0.25], ["Rb", "4f", "1/3", "2/3", 0.5823], ["P", "4f", "1/3", "2/3", 0.1443], ["O", "2c", "1/3", "2/3", 0.25], ["O", "12k", 0.1958, 0.3916, 0.1162]]}}, "notes_on_the_results": {"notes": ["Through its 4 O, P shares a corner with 1 P (P–O–P 180°). That count leaves out Rb.", "Learned potentials relaxed some other structures of this formula and put them higher, and DFT didn't calculate them, so one may still be lower. The nearest is in space group P-1, and is estimated to lie about 25 meV per atom higher.", "The relaxed crystal is itself among the listed phases, one built by analogy with a form of K₄P₂O₇.", "No moments survive from a start with parallel spins.", "The band gap is direct, at Γ."]}, "run_times": {"relaxation_and_ground_state": ["The learned potential PET-MAD, first guess at the structure, which DFT may not use (26 atoms): 16 s on 4 vCPUs (AMD EPYC).", "r²SCAN single point, 2 runs (26 atoms): 23 s (32 k-points, spin-polarised) and 30 s (108 k-points) on 4 vCPUs (Intel Xeon).", "r²SCAN relaxation (26 atoms, 32 k-points, 5 steps): 9 s on 16 vCPUs (AMD EPYC).", "r²SCAN single point with band energies (26 atoms, 32 k-points, bands at 40 k-points): 8 s on 16 vCPUs (AMD EPYC).", "r²SCAN single point with band energies (26 atoms, 32 k-points, bands at 3 k-points): 32 s on 4 vCPUs (Intel Xeon).", "Together these used 11 vCPU-minutes."]}}